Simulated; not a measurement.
{"formula": "Sr3Ru4Ga4", "space_group": "I-43m", "property": "surface energy and work function", "of": {"face": "(1 1 0)", "terminations": ["Ga, with 2 Sr at 0.60 Å beneath it as cut", "Ru, with SrRu2Ga2 at 1.32 Å beneath it as cut"]}, "method": {"name": "r²SCAN on a slab", "program": "dft", "known_error": "In our r²SCAN tests, work functions were 0.2 eV too low on average and up to 0.7 (37 faces of 16 crystals), and five elements' mean surface energies within 21% of measurement; compounds' are untested."}, "notes": ["The surface stress is rough: in our test on one face of a metal, it went from 0.8 to 1.9 N/m with the mesh and the thickness.", "The cut breaks 14.0 Sr–Ga (3.20 to 3.68 Å), 9.4 Ru–Ga (2.48 to 2.59 Å), 9.4 Sr–Ru (3.23 Å) and 4.7 Sr–Sr (3.89 Å) bonds per nm², for the two new faces together.", "The slab's two sides differ, so its energy and stress are their means, and any pair of numbers is in the order of the terminations.", "The slab is bare and stoichiometric. A learned potential (PET-OMat) chose its cut and starting positions, from which r²SCAN relaxed it, with its middle held. A reconstruction may have been missed, and no other thickness was tried."], "structure": {"cell": {"a": 7.773}, "sites": [["Sr", "6b", 0, 0.5, 0.5], ["Ru", "8c", 0.12, 0.12, 0.12], ["Ga", "8c", 0.3044, 0.3044, 0.3044]], "relaxed_in": "r²SCAN", "starting_structure": "a calculated one from the Open Quantum Materials Database", "slab": {"atoms": 22, "thickness_A": 11.0, "surface_cell": {"a": 6.73, "b": 6.73, "gamma": 109.5}}}, "values": {"mean_surface_energy_J_per_m2": 1.25, "work_function_eV": [3.28, 3.47], "mean_tensile_surface_stress_averaged_over_directions_N_per_m": 1.0, "outer_atoms_move_out_from_slab_middle_A": [{"Ga": 0.17}, {"Ru": -0.12}]}, "ground_state": {"method": "r²SCAN", "program": "dft", "energy_above_hull_meV_per_atom": 6, "magnetic_order": "none"}, "notes_on_the_results": {"notes": ["Another cut of this face gives 1.22 J/m²."]}, "run_times": {"this_property": ["The learned potential PET-OMat, first guess at the structure, which DFT may not use (11 atoms): 12 s on 4 vCPUs (AMD EPYC).", "The learned potential PET-OMat, screening and relaxations of candidate slabs, 3 runs (at most 112 atoms): from 61 s (1 face) to 3.5 min (8 faces) on 16 vCPUs (Intel Xeon), summing to 5.9 min.", "r²SCAN relaxation in a fixed cell, 5 runs (cell with vacuum): from 30 s (33 atoms, 25 k-points, 5 steps) to 6.1 min (88 atoms, 12 k-points, 7 steps) on 16 vCPUs (AMD EPYC), summing to 10 min.", "r²SCAN single point, 8 runs: from 28 s (33 atoms, 49 k-points, cell with vacuum) to 4.9 min (88 atoms, 25 k-points, cell with vacuum) on 16 vCPUs, summing to 13 min.", "r²SCAN single point, 2 runs (11 atoms): 2.2 min (833 k-points) and 2.4 min (972 k-points) on 4 vCPUs (AMD EPYC).", "Together these used 8.1 vCPU-hours.", "These runs were for 5 cuts of its faces together."]}}